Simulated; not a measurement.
{"property": "capture of carriers at a defect's level", "host": "β-Si₃N₄", "formula": "Si3N4", "space_group": "P6_3/m", "defect": "an interstitial Rh", "symbol": "Rh_i", "level": "(-1/-2)", "series": ["Capture at the levels of Rh_i in β-Si₃N₄", "Capture at the (-1/-2) level of Rh_i in β-Si₃N₄, alone and with a neighbouring defect", "Capture at the (-1/-2) level of interstitials in β-Si₃N₄", "Capture at the (-1/-2) level of interstitial Rh, in several hosts"], "method": "Every value is calculated by DFT, and not measured, in our plane-wave PAW DFT code. Each is under its method's name: the screened hybrid HSE06; DD-r²SCAN, which is r²SCAN with a share of 1/ε∞ = 0.248 of unscreened exact exchange; the middle-range hybrid HISS; or plain r²SCAN, whose gap is too narrow. The cell has 168 sites, on r²SCAN's lattice, with one mean-value k-point and smooth cutoffs centred on 480 eV (HSE06 and HISS) and 510 eV (DD-r²SCAN and r²SCAN). Each charge's start came from a search of many sites, shapes and spins in r²SCAN and HSE06. HSE06 relaxed those starts. To find two states that a downhill path joins, one charge's structure is then given the other charge and relaxed. Each method relaxed both states at those spins, and followed each along the line through the minima, with closed shells kept unpolarised. Lower electronic states were searched for at both minima's structures, and not at the other points. The points take a looser SCF tolerance than the default, which moved a test's energy by under 0.2 meV. Where the carrier leaves its orbital on the defect, the difference of the two curves is extended as a straight line. Levels have Kumagai and Oba's correction (Phys. Rev. B 89, 195205), and count from that method's own band edges. The ions beyond the cell are added, as a second vibration that a point charge displaces, to the relaxation energies, Huang–Rhys factors, light, barriers and cross-sections. Cross-sections follow Alkauskas, Yan and Van de Walle (Phys. Rev. B 90, 075202), on each method's anharmonic curves. All take HSE06's electron–phonon coupling with the bands within 26 meV of the edge, uncorrected for the cell's charge, and a point charge's Sommerfeld factor at HSE06's harmonic mean mass. That analysis is by our own code. There is no spin–orbit coupling, dispersion term, vibrational entropy or narrowing of the gap by vibrations.", "lab_check": {"result": "This kind missed most of the marks that were set before it was compared with measurements. Only its levels passed. The figures are HSE06's, mostly for Si, Ge and GaN, and no gate oxide or silicon nitride was checked.", "levels": "Passed in HSE06 and DD-r²SCAN, and missed in the other two. 55 of 57 were found, and missed by 0.13 eV on average (10% of the gap), and by up to 0.67. DD-r²SCAN's missed by 0.13, HISS's by 0.18 and r²SCAN's by 0.28. Differences within a host missed by 0.14 eV, which is 90% of their mean size, though those over 0.2 eV had the right sign in 93% of pairs. The only three in oxides (Ga₂O₃ and ZnO) were all about 0.4 eV too shallow (34 to 71% of their depth). HSE06's gaps of GaN and AlN are 8% too narrow, and the other hybrids' 5 to 16% too wide. Oxides' gaps may be further off.", "relaxation_energies": "Missed. 20 were too large by 0.17 eV on average (53% of the measured mean), as an offset and not a factor, and the other hybrids' were larger still. In GaN about 0.07 eV of that comes from how the measured ones are defined. Changes within a host were good to 28%, and those over 0.1 eV had the right sign in 96% of pairs. Ten phonon energies were 37% too low, largely as they leave out the ions beyond the cell.", "light": "Missed. All 16 energies were too low, by 0.45 eV on average (17%; DD-r²SCAN's missed by 12% and HISS's by 11%) and by up to 1.3 in ZnO, though changes over 0.2 eV within a host all had the right sign. Ten widths in GaN were within 11% on average, but their order was unreliable.", "cross_sections": "Missed badly. 30 of 44 got a value. The 16 that release under three times their relaxation energy were off by a median factor of 10, and by up to 10⁵. The other 14 were off by a median factor of about 6,000, and by up to 10¹⁰ or more, nearly all too low, as were all 7 at attractive centres.", "barriers": "Missed. The cross-sections' own had a value for only 11, which missed by 0.02 eV on average, or as much as their size. Of the 16 classical barriers on the curves, 8 were under 0.1 eV, and the rest were 0.12 to 2.3 eV. So a high barrier or a small cross-section here doesn't show that the real capture is slow."}, "known_error": "A random sample, of 69 levels of 25 defects, was repeated in HSE06 in a cell about twice as large, at one k-point. In gaps over 2 eV the levels moved by 0.3% of the gap on average, the relaxation energies by 1.5% of their mean and the barriers by 5% of theirs. In narrower gaps those were 1.3%, 7% and 27%, the last mostly in a few cases. Cross-sections typically moved under twofold, but at worst by over 10⁵ (in Ge). By the later, fuller set of those repeats, about one in nine distances between the minima, and one in seven Huang–Rhys factors, moved by 10% or more. Searching 26 crossings in all coordinates changed their barriers by about 20% of their mean, and lowered 5 by over 0.1 eV. In a small cell, VASP's HSE06 repeated 172 sums of the two relaxation energies to 0.3% of their mean in the wider gaps, and to 0.5% in the narrower. In one more it ended in another electronic state, and was 55% higher. A barrier that rests on an extended curve is rough. Searching 47 defects again, with three times the random moves, found a state that was over 0.1 eV lower at 5 of their 154 stable charges (3%), all in oxides.", "definitions": "Q is the mass-weighted distance along the straight line from the higher charge's minimum (x = 0) to the lower's (x = 1). A charge's relaxation energy is its energy at the other's structure above its own minimum. Its phonon energy is from the cell's curvature along Q about that minimum, and its Huang–Rhys factor counts the phonons in its relaxation. A barrier on the curves is the least classical energy at which the two states meet, with the carrier at its band's edge. Tunnelling or a crossing off the line can make a real activation energy far lower, and a repulsive centre's field adds to it. Marcus's is (released − λ)²/4λ, for the mean relaxation energy λ, where the two are within twofold. A capture is inverted if it releases more than the final charge's relaxation energy. Light's energies are vertical ones, between the level and that band's edge. They're given where they lie in the gap and both charges keep the carrier on the defect, and don't show that it glows. A width is at half height, for a Gaussian. It takes one vibration along the line for all those in the cell, and so is narrower than they would give wherever soft and stiff ones both take part. A cross-section is for direct capture by many phonons alone, into one final structure, and is the coefficient over √(3kT/m), with the density-of-states mass. It leaves out capture through excited or hydrogen-like states, other vibrations, Auger capture and light, so a real one can be far larger. The carrier is taken to be in its band, though many oxides trap holes by themselves. A host's atom between the sites, with an empty site beside it, has sometimes just swung aside by about 1 Å, with its bonds whole. A small v is a vacancy.", "notes_with_values_in_HSE06_unless_they_name_another_method": ["Some of these results are doubtful; see the notes after them."], "band_gap_eV": {"HSE06": 5.77, "DD-r²SCAN": 6.95, "HISS": 6.62, "r²SCAN": 4.99}, "level_above_valence_band_eV": {"HSE06": 5.56, "DD-r²SCAN": 6.22, "HISS": 6.39, "r²SCAN": 4.75}, "distance_between_the_minima_u½Å": {"HSE06": 2.31, "DD-r²SCAN": 2.55, "HISS": 2.67, "r²SCAN": 2.13}, "longest_move_of_an_atom_Å": {"HSE06": 0.17, "DD-r²SCAN": 0.19, "HISS": 0.18, "r²SCAN": 0.17}, "part_of_each_relaxation_energy_from_ions_beyond_the_cell_eV": 0.21, "states": [{"charge": -1, "net_spin_μB": 0, "structure_in_HSE06": "One Rh lies between the sites, with 9 N at 2.34 to 2.96 Å and 3 Si at 2.44 to 2.73 Å. Only an atom's twelve nearest neighbours are counted, and others may be as near as the last.", "relaxation_energy_eV": {"HSE06": 1.0, "DD-r²SCAN": 1.03, "HISS": 1.07, "r²SCAN": 0.96}, "phonon_energy_meV": {"HSE06": 36, "DD-r²SCAN": 34, "HISS": 33, "r²SCAN": 38}, "Huang_Rhys_factor": {"HSE06": 24.0, "DD-r²SCAN": 26.0, "HISS": 28.0, "r²SCAN": 21.0}}, {"charge": -2, "net_spin_μB": 1, "structure_in_HSE06": "One Rh lies between the sites, with 3 Si at 2.46 Å and 9 N at 2.57 to 2.96 Å. Only an atom's twelve nearest neighbours are counted, and others may be as near as the last.", "relaxation_is_a_rough_one_from_an_extended_curve_in": "HSE06, HISS and r²SCAN", "relaxation_energy_eV": {"HSE06": 0.99, "DD-r²SCAN": 1.05, "HISS": 1.08, "r²SCAN": 0.93}, "phonon_energy_meV": {"HSE06": 39, "DD-r²SCAN": 37, "HISS": 36, "r²SCAN": 40}, "Huang_Rhys_factor": {"HSE06": 22.0, "DD-r²SCAN": 25.0, "HISS": 26.0, "r²SCAN": 20.0}}], "electron_capture": {"reaction": "Rh_i(-1) + e⁻ → Rh_i(-2)", "centre": "repulsive", "energy_released_eV": {"HSE06": 0.21, "DD-r²SCAN": 0.73, "HISS": 0.23, "r²SCAN": 0.24}, "barrier_on_the_curves_eV": {"DD-r²SCAN": 0.03}, "Marcus's_barrier_eV": {"HSE06": 0.15, "DD-r²SCAN": 0.02, "HISS": 0.16, "r²SCAN": 0.13}, "absorbed_light_that_frees_the_carrier_eV": {"HSE06": 1.21, "DD-r²SCAN": 1.76, "HISS": 1.3, "r²SCAN": 1.2}, "direct_multiphonon_cross_section_at_300_K_cm²": {"HSE06": 3.3e-20, "DD-r²SCAN": 7e-18, "HISS": 2.4e-20, "r²SCAN": 8.5e-20}, "its_range_among_the_hybrids_in_decades": 2.5, "in_HSE06": {"coupling_eV_per_u½Å": 0.028, "coupling_taken_at": "Rh_i(-2)", "Sommerfeld_factor_at_300_K": 0.0019, "coefficient_at_300_K_cm³_per_s": 4.6e-13, "cross_section_cm²": {"150 K": 3.9e-22, "450 K": 2.7e-19}, "its_activation_energy_near_300_K_eV": 0.15}}, "hole_capture": {"reaction": "Rh_i(-2) + h⁺ → Rh_i(-1)", "centre": "attractive", "energy_released_eV": {"HSE06": 5.56, "DD-r²SCAN": 6.22, "HISS": 6.39, "r²SCAN": 4.75}, "barrier_on_the_curves_eV": {"HSE06": "over 2.5", "DD-r²SCAN": "over 2.5", "HISS": "over 2.5", "r²SCAN": "over 2.5"}, "Marcus's_barrier_eV": {"HSE06": "over 2.5", "DD-r²SCAN": "over 2.5", "HISS": "over 2.5", "r²SCAN": "over 2.5"}, "emitted_light_eV": {"HSE06": 4.56, "DD-r²SCAN": 5.19, "HISS": 5.32, "r²SCAN": 3.79}, "its_width_at_0_K_eV": {"HSE06": 0.54, "DD-r²SCAN": 0.53, "HISS": 0.54, "r²SCAN": 0.55}, "doubts_on_the_cross_section": "In HSE06 the capture releases over three times its relaxation energy, where one vibration gives far too little, and other routes usually take over. An attractive centre often captures much faster through its hydrogen-like states.", "direct_multiphonon_cross_section_at_300_K_cm²": {"HSE06": "under 1e-24", "DD-r²SCAN": "under 1e-24", "HISS": "under 1e-24", "r²SCAN": "under 1e-24"}, "in_HSE06": {"coupling_eV_per_u½Å": 0.016, "coupling_taken_at": "Rh_i(-2)", "Sommerfeld_factor_at_300_K": 41.0}}, "agreement_between_methods": {"the_level_lies": {"in the gap's upper half": "HSE06, DD-r²SCAN, HISS and r²SCAN"}, "the_lower_barrier_on_the_curves_is": {"the electron's": "HSE06, DD-r²SCAN, HISS and r²SCAN"}, "the_electron's_capture_is": {"not inverted": "HSE06, DD-r²SCAN, HISS and r²SCAN"}, "the_hole's_capture_is": {"inverted": "HSE06, DD-r²SCAN, HISS and r²SCAN"}, "range_of_λ_among_the_hybrids_as_percent_of_its_mean": 8}, "atoms_in_HSE06": {"orbital_that_takes_the_carrier": "By Löwdin's projections at x = 0.5 and one k-point, which can make like atoms differ, it has 41% on Rh1 (mostly s), 6% on Si3 (mostly p) and 5% on N1 (mostly p), and 4% on the half of the atoms that is furthest from the defect.", "bonds_and_near_distances_that_change_most_Å_from_-1_to_-2": ["Si3–Rh1 2.725 → 2.459", "N1–Rh1 2.345 → 2.573", "N2–Rh1 2.403 → 2.572", "Si2–Rh1 2.604 → 2.458", "Si3–N5 1.760 → 1.853", "Si2–N4 1.775 → 1.854"], "columns": "atom | place at x = 0, in Å from the defect's middle | move to x = 1, in Å | moments at x = 0 and 1, in μB | Bader charges likewise", "nearest_atoms": ["Rh1 | 0.00 0.00 0.00 | 0.11 0.01 0.00 | 0.00 0.24 | -0.47 -0.94", "N1 | -1.29 -1.96 0.00 | -0.11 -0.12 0.00 | 0.00 0.05 | -2.37 -2.37", "N2 | -0.89 2.23 0.00 | -0.04 0.12 0.00 | 0.00 0.05 | -2.36 -2.37", "Si1 | -2.20 1.05 0.00 | 0.08 -0.01 0.00 | 0.00 0.06 | 3.06 2.99", "N3 | 2.51 -0.22 0.00 | 0.16 -0.05 0.00 | 0.00 0.05 | -2.38 -2.37", "Si2 | 0.35 -2.58 0.00 | -0.01 0.14 0.00 | 0.00 0.06 | 3.11 2.99", "Si3 | 2.27 1.51 0.00 | -0.14 -0.09 0.00 | 0.00 0.06 | 3.13 2.99", "N4 | 0.12 -4.34 0.00 | 0.00 0.06 0.00 | 0.00 0.00 | -2.38 -2.36", "N5 | 3.89 2.19 0.00 | -0.07 -0.03 0.00 | 0.00 0.00 | -2.39 -2.36"]}, "curves_in_HSE06": {"columns": "x | Q in u½Å | the cell's energy in eV above its own minimum, of Rh_i(-1) | of Rh_i(-2). Brackets mark a point that the curve leaves out, as one charge's electrons are changing their state there or before it, and a dash one that wasn't obtained.", "points": ["-1.62 | -3.75 | 2.623 | –", "-1.22 | -2.83 | 1.420 | –", "-0.83 | -1.91 | 0.619 | –", "-0.42 | -0.97 | 0.150 | (1.131)", "0.00 | 0.00 | 0.000 | (0.752)", "0.25 | 0.58 | 0.051 | 0.455", "0.50 | 1.16 | 0.199 | 0.214", "0.75 | 1.73 | 0.446 | 0.056", "1.00 | 2.31 | 0.795 | 0.000", "1.40 | 3.24 | 1.592 | 0.164", "1.75 | 4.05 | 2.585 | 0.627", "2.09 | 4.84 | 3.864 | 1.425", "2.44 | 5.64 | 5.506 | 2.624"]}, "host_crystal": {"primitive_cell_Å": ["0.0000 0.0000 -2.9061", "3.8027 -6.5865 0.0000", "-7.6055 0.0000 0.0000"], "supercell_matrix": [[0, 2, 1], [0, 1, -1], [-4, -1, 0]], "nearest_image_Å": 13.2, "means_over_directions_in_r²SCAN": {"optical_permittivity": 4.02, "static_permittivity": 7.75, "mean_longitudinal_optical_phonon_meV": 130}, "masses_of_one_band_and_valley_in_HSE06": {"electron": {"density_of_states": 0.71, "harmonic_mean": 0.47}, "hole": {"density_of_states": 1.0, "harmonic_mean": 0.96}}}, "notes_on_the_results": {"notes_with_values_in_HSE06_unless_they_name_another_method": ["Rh_i(-2) is never the lowest charge (a negative U), by at least 0.59 eV: -1 and -3 are equal at 4.97 eV from the valence band's edge."]}, "run_times": ["HSE06 relaxation and search for lower electronic states in our DFT code, 3 runs (169 atoms): 22 to 35 s each on one H200.", "HSE06 in our DFT code: both charges' relaxations, the points of both curves, and the searches for lower electronic states (169 atoms): 134 s on one H200.", "HSE06 relaxation of the perfect supercell, and band edges in the primitive cell, in our DFT code (168 atoms): 27 s on one H200.", "HSE06 electron–phonon couplings with the band edges in our DFT code (169 atoms): 99 s on one H200.", "DD-r²SCAN in our DFT code: both charges' relaxations, the points of both curves, and the searches for lower electronic states (169 atoms): 168 s on one H200.", "DD-r²SCAN relaxation of the perfect supercell, and band edges in the primitive cell, in our DFT code (168 atoms): 17 s on one H200.", "HISS in our DFT code: both charges' relaxations, the points of both curves, and the searches for lower electronic states (169 atoms): 184 s on one H200.", "HISS relaxation of the perfect supercell, and band edges in the primitive cell, in our DFT code (168 atoms): 37 s on one H200.", "r²SCAN in our DFT code: both charges' relaxations, the points of both curves, and the searches for lower electronic states (169 atoms): 744 s on 32 vCPUs (Intel Xeon).", "r²SCAN relaxation of the perfect supercell, and band edges in the primitive cell, in our DFT code (168 atoms): 12 s on 32 vCPUs (AMD EPYC)."]}